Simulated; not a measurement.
{"formula": "SrAg2RuCl8", "space_group": "P-1", "property": "relaxed structure and formation energy", "method": {"name": "r²SCAN+rVV10", "program": "dft"}, "notes": ["The hull is built from a list of measured and predicted phases of these elements, in the same method. Most of those were relaxed by a learned potential and then loosely by DFT, which in a few left the potential's cell as it was.", "In our tests the cohesive energies of 22 transition metals missed by 0.4 eV per atom on average, and a compound carries its elements' errors in proportion.", "A label such as Cl1 counts that element's sites, in the structure's order.", "Our list of phases has no other structure of this formula, so none was compared.", "Its gap is called direct or indirect in the zone of the magnetic cell, which is twice as large as the crystal's primitive cell and folds its bands.", "Without a U, the gap in r²SCAN+rVV10 of a compound with moments on an open d shell can be several times too narrow.", "The calculation leaves out spin–orbit coupling, which is strong on Ru, and can change or remove the moments, and with them the order and any gap.", "r²SCAN+rVV10 can choose the wrong magnetic order, or give one to a crystal that really has none."], "caution": "Some of these results are doubtful; see the notes after them.", "structure": {"cell": {"a": 6.329, "b": 6.198, "c": 8.152, "alpha": 66.22, "beta": 87.2, "gamma": 78.38}, "sites": [["Ag", "2i", 0.4771, 0.2519, 0.2237], ["Sr", "1a", 0, 0, 0], ["Ru", "1b", 0, 0, 0.5], ["Cl", "2i", 0.0345, 0.2967, 0.209], ["Cl", "2i", 0.1407, 0.2185, 0.6314], ["Cl", "2i", 0.3432, 0.8015, 0.4831], ["Cl", "2i", 0.4336, 0.7272, 0.0902]], "relaxed_in": "r²SCAN+rVV10", "before_relaxation": {"source": "a calculated one from the Alexandria database", "space_group": "P-1", "cell": {"a": 6.484, "b": 6.974, "c": 8.203, "alpha": 70.97, "beta": 87.65, "gamma": 78.91}, "sites": [["Ag", "2i", 0.462, 0.3346, 0.2127], ["Sr", "1a", 0, 0, 0], ["Ru", "1b", 0, 0, 0.5], ["Cl", "2i", 0.0807, 0.2373, 0.2311], ["Cl", "2i", 0.1332, 0.1923, 0.6474], ["Cl", "2i", 0.331, 0.7978, 0.5073], ["Cl", "2i", 0.409, 0.737, 0.0697]]}}, "values": {"formation_energy_eV_per_atom": -1.244, "energy_above_hull_meV_per_atom": 51, "cohesive_energy_eV_per_atom": 3.37, "band_gap_eV": 0.38, "gap_is_direct": true, "least_direct_gap_eV": 0.38, "density_g_per_cm3": 3.99, "volume_Å3_per_atom": 23.87, "magnetic_order": "antiferromagnetic", "kind_of_order_is_decided_in_this_method": true, "net_moment_μB_per_formula_unit": 0.0, "dimensions_of_bonding": 3, "is_polar": false, "nearest_neighbours_Å": {"Ru–Cl": 2.3, "Ag–Cl": 2.55, "Sr–Cl": 2.87}, "neighbours": {"Ag": "6 Cl at 2.55 to 3.23 Å [1 more Cl at 3.59 Å]", "Sr": "6 Cl (2 at 2.87, 2 at 2.93 and 2 at 3.01 Å) [SrCl₆ octahedron, angles 68 to 112°]", "Ru": "6 Cl (2 at 2.30, 2 at 2.35 and 2 at 2.38 Å) [RuCl₆ octahedron]", "Cl1": "1 Ru at 2.38 Å, 1 Ag at 2.76 Å and 1 Sr at 3.01 Å", "Cl2": "1 Ru at 2.35 Å, 1 Sr at 2.93 Å and 1 Ag at 3.23 Å", "Cl3": "1 Ru at 2.30 Å and 2 Ag at 2.57 and 3.00 Å", "Cl4": "2 Ag at 2.55 and 2.66 Å and 1 Sr at 2.87 Å"}, "shortest_distances_of_other_pairs_Å": {"Ag–Ag": 3.75, "Ag–Ru": 3.78}, "lowest_mixture_of_other_formulas": [{"formula": "Ag2RuCl6", "space_group": "R-3", "share_of_atoms": 0.75, "formation_energy_eV_per_atom": -0.749, "structure_is_by_analogy": true}, {"formula": "SrCl2", "space_group": "Pnma", "share_of_atoms": 0.25, "formation_energy_eV_per_atom": -2.932, "structure_is_by_analogy": true}], "energy_above_that_mixture_meV_per_atom": 51}, "notes_on_the_results": {"notes": ["DFT reaches this structure both by itself and after a learned potential has taken the relaxation's first steps. No distortion of lower symmetry was looked for, except any that an order of spins or orbitals brings, so the crystal may be unstable against one.", "The crystal's relaxation moved far from the starting structure.", "Through its 6 Cl, Ag shares edges with 2 Ag, 1 Sr and 2 Ru, and corners with 2 Sr. Through its 6 Cl, Sr shares edges with 2 Ag and 2 Ru, and corners with 4 Ag. Through its 6 Cl, Ru shares edges with 4 Ag and 2 Sr.", "The formation energy is relative to fcc Ag, fcc Sr (ferromagnetic in r²SCAN+rVV10, unlike the real metal; the moments lower that metal by about 8 meV per Sr atom), hcp Ru and Cl₂ molecules.", "The SrCl₂ in the mixture lies 9 meV per atom below a measured form, which is in space group Fm-3m (COD 1541509)."], "on_the_method": {"known_error": "On compounds with a large volume per atom in our tests, it missed measured formation enthalpies by 0.06 eV per atom and volumes by 1.7% on average. Its competing phases and elements may have used any of our builds. Put on one zero, their energies agreed within 0.13 meV per atom in nine of ten, but about one magnetic run in fifty ended in another state."}}, "run_times": {"relaxation_and_ground_state": ["The learned potential PET-MAD, first guess at the structure, which DFT may not use (12 atoms): 14 s on 4 vCPUs (AMD EPYC).", "r²SCAN+rVV10 single point, 26 runs: from 7 s (12 atoms, 75 k-points, light settings) to 70 s (24 atoms, 48 k-points, spin-polarised, light settings) on 16 vCPUs (Intel Xeon), summing to 12 min.", "r²SCAN+rVV10 relaxation, 3 runs (12 atoms, spin-polarised): from 8 s (45 k-points, 2 steps) to 31 s (36 k-points, 7 steps) on 16 vCPUs (Intel Xeon), summing to 68 s.", "r²SCAN+rVV10 single point with band energies, 3 runs (24 atoms, 90 k-points, spin-polarised): from 70 s (bands at 30 k-points) to 2.0 min (bands at 170 k-points) on 16 vCPUs (Intel Xeon), summing to 4.8 min.", "Together these used 4.8 vCPU-hours."]}}